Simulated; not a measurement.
{"formula": "LaRu2", "space_group": "P6_3/mmc", "property": "orbital make-up of the electronic states", "method": {"name": "r²SCAN, with Löwdin's projections of the states", "program": "our DFT code", "known_error": "In our tests on 61 crystals, our DFT code and VASP agreed within 0.05 eV on a centre and 1 point on a share nine times in ten, but another choice of orbitals often changes a share by 10 to 60% of itself, and typically moves a centre by 0.1 eV, or by 0.3 for an early metal's d and 0.7 for a metal's p."}, "notes": ["Our DFT code projects the states on free atoms' orbitals, made orthogonal by Löwdin's method, and our own script averages over energy, so counts and shares are approximate.", "A shell's centre is the mean energy of the middle 80% of its filled states, over all its element's atoms, and its marks are the means around their 10% and 90% points. Its count includes its share of the bonds, so a formally empty shell has one too.", "Energies are from the Fermi level, and states are counted down to −12 eV, or −17 for La 5d. A shell may have gaps between its marks, so its centre is a mean and needn't be a level. Weight in a distant band can pull a mark far out, and the centre too.", "Densities of states are of both spins, and are converged to about 5%, except beside narrow peaks and in dips. Those at the Fermi level are averaged over about 0.1 eV, so beside a steep edge they take in its tail.", "The rest of the states lies in shells that aren't named, such as most elements' outer s, or in no orbital, as between the atoms. Most metals' empty p shells aren't projected on, so their neighbours' counts and shares take in part of that weight.", "The d shell of La is wide enough to take in part of the neighbours' states, so its weight in the filled states and at the Fermi level can be too high.", "The f shell of La is empty in the free atom, so its count is mixed in from other states, and its weight in the filled states and at the Fermi level depends much on the projection."], "structure": {"cell": {"a": 5.304, "c": 9.275}, "sites": [["La", "4f", "1/3", "2/3", 0.0695], ["Ru", "2a", 0, 0, 0], ["Ru", "6h", 0.8313, 0.6626, 0.25]], "relaxed_in": "r²SCAN", "starting_structure": "a calculated one from the Open Quantum Materials Database"}, "values": {"filled_shells": {"La 5d": {"electrons_per_atom": 2.3, "centre_eV": -2.41, "lower_mark_eV": -4.5, "upper_mark_eV": -0.6}, "La 4f": {"electrons_per_atom": 0.2, "centre_eV": -1.54, "lower_mark_eV": -3.4, "upper_mark_eV": -0.3}, "Ru 4d": {"electrons_per_atom": 7.2, "centre_eV": -2.22, "lower_mark_eV": -4.0, "upper_mark_eV": -0.5}}, "states_at_the_fermi_level_per_eV_per_atom": 0.9, "mean_states_per_eV_per_atom_in_ranges_from_the_fermi_level": {"−1.5 to 0 eV": 1.3, "−0.3 to 0 eV": 1.12, "0 to 0.3 eV": 1.05, "0 to 1.5 eV": 0.86}, "shares_at_the_fermi_level_percent": {"Ru 4d": 78, "La 5d": 11, "La 4f": 3, "the rest": 8}, "states_at_the_fermi_level_per_eV_per_atom_of_its_element": {"La 5d": 0.29, "La 4f": 0.075, "Ru 4d": 1.06}}, "ground_state": {"method": "r²SCAN", "program": "our DFT code", "energy_above_hull_meV_per_atom": 38, "magnetic_order": "none"}, "notes_on_the_results": {"notes": ["Within 1.5 eV of the Fermi level the density of states, per eV and atom and averaged over about 0.1 eV, is highest (1.57) at −0.65 eV. Within 1.5 eV of the Fermi level it is lowest (0.31) at +0.70 eV."]}, "run_times": {"this_property": ["Our DFT code, r²SCAN single point with density of states (12 atoms, 256 k-points, 1,372-point k-mesh for the density of states): 23 s on 16 vCPUs (Intel Xeon)."]}}